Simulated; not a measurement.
{"formula": "Ag4HfF10", "space_group": "I4/m", "property": "Bader charges", "method": {"name": "r²SCAN, with Bader's analysis of the density", "program": "our DFT code", "known_error": "In our tests on over 100 crystals, our DFT code's and VASP's mean charges of an element differed by 0.01 e in the median, and by about 0.3 e at most, in perchlorates, where our DFT code's match a calculation with all the electrons."}, "notes": ["Sites are numbered by element in the order of the structure's list, and are given only where an element's atoms differ by 0.05 e or more.", "A Bader charge is not an oxidation state: in a salt it's usually smaller, and in an alloy it also counts how the atoms share the space.", "Our own script averages the atoms' charges, and gives any maximum of the density on a bond between two like atoms of a non-metal or metalloid to those atoms.", "Electrons between the atoms, as in an electride, count as an atom's unless the density has a maximum there.", "The values leave out spin–orbit coupling.", "The remaining notes are on the crystal's structure and ground state.", "Without a U, r²SCAN can turn an insulating oxide or halide with moments into a metal.", "r²SCAN can give a metal moments that are too large, or that the real one lacks, and can choose the wrong order."], "caution": "The crystal's structure or ground state is in some doubt; see the notes after the results.", "values": {"mean_charges_e": {"Ag": 1.09, "Hf": 2.94, "F": -0.73}, "charges_of_unlike_sites_e": {"F1": -0.66, "F2": -0.75}, "mean_basin_volumes_Å3": {"Ag": 16.4, "Hf": 9.6, "F": 12.5}}, "structure": {"cell": {"a": 8.612, "c": 5.404}, "sites": [["Ag", "8h", 0.1968, 0.4114, 0], ["Hf", "2a", 0, 0, 0], ["F", "4d", 0, 0.5, 0.25], ["F", "16i", 0.1146, 0.1649, 0.2274]], "relaxed_in": "r²SCAN", "starting_structure": "a calculated one from the Alexandria database"}, "ground_state": {"method": "r²SCAN", "program": "our DFT code", "energy_above_hull_meV_per_atom": 45, "magnetic_order": "ferromagnetic", "kind_of_order_is_decided_in_this_method": false}, "notes_on_the_results": {"notes": ["The remaining notes are on the crystal's structure and ground state.", "The magnetic order is undecided, since the lowest states are too close to rank with confidence.", "The ground state's Fermi level lies about 0.2 eV below a gap of about 2.6 eV, with 2 holes between them for every 15 atoms."]}, "run_times": {"this_property": ["Our DFT code, r²SCAN single point with Bader charges (15 atoms, 640 k-points, spin-polarised): 44 s on 16 vCPUs (AMD EPYC)."]}}